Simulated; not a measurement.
{"film": "Ru", "face": "Ru(0001)", "precursor": "Ru(acac)3", "co_reactants": ["(CH3)2NNH2"], "abbreviations": {"Hacac": "acetylacetone (enol), C5H8O2", "acac": "acetylacetonate, C5H7O2"}, "about": "A calculated cycle of thermal atomic layer deposition (ALD), in growth on one face of the film itself, so it says nothing of nucleation on another material. Its values are calculated, and use a measurement only where they say so. The precursor and the process may never have been tried, and volatility wasn't calculated. * marks an adsorbed species, (g) a gas and (s) a solid. Formulas show which atoms are joined, and no multiple bonds.", "caveat": "In rev-vdW-DF2's tests of this slab with Cl, CO and an adatom, a finer k-mesh than the energies' moved an energy of adsorption by up to 0.01 eV (0.5%), a wider cell (where the site was the same) by 0.01 eV (0.6%), and more held layers by 0.07 eV (3.3%), where the percentages are of those energies' mean size.", "series": ["Thermal ALD on Ru(0001) with (CH3)2NNH2, in which the metal's precursor changes", "Thermal ALD on Ru(0001) from Ru(acac)3, in which the co-reactant changes", "Thermal ALD from Ru(acac)3 and (CH3)2NNH2, in which the film or its face changes"], "conditions": "Ru(acac)3 at 10 Pa for 2 s, then (CH3)2NNH2 at 100 Pa for 10 s, each followed by 5 s in vacuum.", "method": {"slab": "The slab was cut from the crystal at rev-vdW-DF2's lattice (a = 2.711, c = 4.276 Å), and is 6.4 Å thick, with its lowest 50% of atoms held.", "dft": "Plane-wave PAW DFT in our DFT code. Each adsorbed fragment and each step was calculated alone on a slab about 11 to 14 Å wide. Learned potentials proposed poses and paths, and rev-vdW-DF2 gave the structures and the adsorbates' harmonic vibrations. r²SCAN+rVV10, optB88-vdW and RPBE are single points on those. optB88-vdW is close kin to rev-vdW-DF2, so their agreement shows little. RPBE has no dispersion, and can leave a molecule unbound on those structures, which acts as a false barrier to its landing, so its kinetics means little for bulky precursors.", "network": "The steps were listed by rule: the loss of each ligand, the scissions of small fragments, chosen transfers of H and of ligands, and the ways to volatile products. A step outside that list may be faster. A metal complex or silane that any of our cycles doses is taken only in the pose in which it lands, even where a step makes it on the face. Some have a form that is lower by 0.2 to about 2 eV, so such a step can be far too slow. A larger ligand breaks down only by the one or two routes that a rough search with the learned potential PET-MAD found easiest, and takes H in one order. That choice matters: for one Ru precursor, adding other cycles' carbon fragments cut the growth 7 to 600 times, and the precursor's own deposition thousands of times.", "rates": "Harmonic transition-state theory, on the adsorbates' own modes less a saddle's lowest, with those under 50 cm⁻¹ raised to that, and ideal gases with their full entropy. There's no tunnelling, and equivalent paths count once. Diffusion and a molecule's landing in its adsorbed state are assumed to have no barrier. An atom joins or leaves a solid, with no barrier, as a bare adatom. On a flat face a lone one usually lies well above the solid, so the last ligand may leave more easily at a real step or island. A metal atom can also do so with one of the face's O, as at a kink, and in a further run with one halogen. Either can give etching, which may or may not be real. Where DFT's layers of a compound film's own elements, or of Al or Zn, gather into islands, atoms also pass straight between those and the solids, which can speed etching as well as growth, though a step's values are a lone adatom's. Other atoms first have to leave theirs.", "simulation": "Our own mean-field rate equations, with 15 sites a nm² and nothing fitted to measurements, ran from the clean face for up to 100 cycles. Residues can go on building up for thousands, so even a growth that isn't marked as still changing may later fall, or stop. By-products never return, one with a metal, Si or B but no C or H leaves no faster than its vapour pressure in that functional allows (where it isn't also a reactant, and the calculated solids and 100 Pa of O2 can make it up; RPBE's is often many powers of ten above the others', and can give false etching), and the face keeps its structure. In a cycle, residues stay on top and block the face, and a solid that their chemical potentials favour is only noted. The precursor was also run by itself, on the steps that all its cycles on this face share, and once more with its metal's carbides, nitrides, oxides and phosphides free to grow and one atomic layer of the film within reach. Any carbon of its own can also become graphite, with no barrier, in a third such run, and in no other. In those three its own O, and its N except on a nitride, are crowded as its other fragments are. No other solid has a surface of its own, so the model can miss the growth of an oxide that ends a real window. The cycles ended sooner only where they repeated exactly, or were very slow to integrate. Any others are marked as still changing if their deposit varied by over 5% plus 0.005 atoms a nm² in the last 30, unless they swing. A swing's mean can depend on the time steps. Bare foreign adatoms that are under 1e-20 a site name no solid, unless the face also holds islands of them, or bare carbon chains.", "crowding": "A fragment's binding weakens as in DFT's layers of it, or of one with the same two or more atoms other than H, and steeply beyond the densest, which a small cell can make too sharp for a large ligand. Any other, and NH3, is raised by the layer's spreading pressure times its van der Waals footprint, and if it's volatile by at most its binding. Any attraction in DFT's layers is left out, unless single atoms gather into islands. A gas with a calculated vapour pressure counts as volatile above 1e-4 Pa, a sharp switch that can itself start or stop the growth. Only this cycle's own layers lend their curves, so another cycle on this face may crowd the same fragment differently. A molecule that may lie on top of the layer takes almost no room, so one that evaporates slowly can pile up past a layer. A metal complex's saddle is raised as its reactants are, and any other by the mean of its two sides. There are no hydrogen bonds between unlike species, so NH3 and H2O are hindered too much. In 5678 of our rev-vdW-DF2 calculations of a fragment or a saddle in a layer of another, made after this rule was chosen, the mean rise was 0.52 eV, and 0.80 eV by this rule, whose mean error was 0.50 eV (77% of the rises' mean size). 40% of those layers were of O, CO, Cl or F, and 75% on pure metals. A full layer can jam, since a step's products need their whole size in it, which can give a false lack of growth. Growth can be very sensitive to those sizes: making one residue 7% smaller cut one cycle's a hundredfold, and giving fragments that differ only in H their own sizes, in place of one, moved some onsets by over 200 K, in several functionals alike. The model also assumes that H crowds only H, that bare metal atoms crowd only each other, that a co-reactant's own O, N, halogen, Si, B, Al or Zn species crowd only each other (but for O beside a halide or oxide precursor), and that all the rest crowd each other. In DFT's layers those groups do crowd each other. The assumption stands in for a real layer's defects and for reactions on top of it, so the groups' amounts can add up to more than a real face holds. One further run has a single group. Where a layer was calculated in two cells, and its lone fragment binds more strongly in the wider one than in the narrower, that gain is left out, as is any smaller repulsion."}, "checks_against_measurements": ["This model missed our pass mark against published processes (70% of each outcome right, and temperatures within 50 K, better than guessing their median and 75% in order). So did an earlier version, whose cases guided its changes. It ran at its own doses, on flat faces, and is fitted to no case, but wasn't built blind to any. Growth counted, self-limited or not, at any temperature that the paper tried, unless one foreign solid stayed favoured. The figures are rev-vdW-DF2's. Its new cases are too few for a pass. Of 6 processes that grew the metal, it grew it in 3, but all of those are just old cases with one more dose. In 6 that grew an oxide or a nitride, it grew no metal, but nothing else either. For 7 precursors, its temperatures of decomposition were a mean 219 K from the published ones (42% of the absolute temperature; +162 K with its sign), or 120 K (23%; +40 K) if their carbon can become graphite, against 85 K for guessing their median. Many of the published ones are only upper bounds, and one is disputed. On the old cases, which are no test of the changes, it grew the metal in 19 of the 24 that did (RPBE in 4, and rev-vdW-DF2 in 2 if every adsorbate crowds every other), and wrongly in 3 of the 11 that didn't. It was off by 78 K (16%; +58 K) in 18 lowest reported temperatures of growth, against 47 K for guessing, and by 267 K (50%; +255 K) in 8 of decomposition, or 126 K (24%; +37 K) with graphite, against 86 K. Temperatures outside 50 to 650 °C count as those ends, and without graphite 9 of the 15 precursors didn't decompose below 650 °C. Most of the processes that grew the metal burn the ligands of Ru, Rh or Ir, and none confirms the model's growth from a chloride, or of a silicide or an aluminide.", "Against the tabulated enthalpies of 26 whole reactions of 12 precursors (halides, carbonyls and RuO₄), for each molecule of precursor, the mean absolute error was 1.57 eV (47% of the mean size) in rev-vdW-DF2, 1.59 (47%) in r²SCAN+rVV10, 1.94 (57%) in optB88-vdW and 1.76 (52%) in RPBE. Every one was too far uphill in every method, so the methods' spread doesn't show this error. VASP repeated three of them in all but RPBE, and was a further 0.05 to 0.36 eV uphill (2% to 13% of the error). In rev-vdW-DF2, 93 differences between them of over 0.3 eV (5.1 on average) were 15% off, and 95% had the right sign. So rev-vdW-DF2 missed our pass mark (0.5 eV and 15%). For 3 that burn two precursors' ligands, the mean absolute error was 5.53 eV (8.9% of the mean size) in rev-vdW-DF2, 4.46 (7.1%) in r²SCAN+rVV10, 5.67 (9.1%) in optB88-vdW and 4.88 (7.8%) in RPBE. So rev-vdW-DF2 missed our pass mark (the same).", "Against 15 barriers of small molecules on Ru, Rh, Ir and NiAl, derived from measurements (three are those of functionals that match molecular beams, one of them RPBE), the mean absolute error was 0.41 eV (46% of the mean size) in rev-vdW-DF2, 0.50 (55%) in r²SCAN+rVV10, 0.35 (39%) in optB88-vdW and 0.16 (18%) in RPBE. On average rev-vdW-DF2 put the 7 from the gas 0.56 eV (77%) too low, the 5 splittings on the surface 0.29 eV (31%) too low and the 3 recombinations 0.28 eV (22%) too high. In rev-vdW-DF2, 29 differences between them of over 0.2 eV (0.87 on average) were 58% off, and 86% had the right sign. So rev-vdW-DF2 missed our pass mark (0.2 eV and 25%, with differences under 50% off and 85% right in sign). RPBE met it. Trends between faces are barely tested. No measured case had a halogen, a precursor or a large ligand, or was on Mo or a silicide.", "Against 9 binding energies of H, O and small molecules on Ru, Rh and Ir, derived from measurements, the mean absolute error was 0.33 eV (29% of the mean size) in rev-vdW-DF2, 0.49 (43%) in r²SCAN+rVV10, 0.33 (29%) in optB88-vdW and 0.29 (25%) in RPBE. In rev-vdW-DF2, all of them were too strong. RPBE's error is mostly that of NH₃ and two alkanes, which it binds too weakly or not at all. In rev-vdW-DF2, 7 differences between them of over 0.2 eV (0.61 on average) were 25% off, and 100% had the right sign. So rev-vdW-DF2 missed our pass mark (0.2 eV and 25%, with differences under 50% off and 85% right in sign). Trends between faces are barely tested. No measured case had a halogen, a precursor or a large ligand, or was on Mo or a compound."], "this_network": {"fragments": 87, "steps": {"with a saddle": 140, "with no saddle on their lowest proposed path": 2, "with an estimated top": 1}, "layers": 17}, "how_steps_are_given": "Each functional's list is the reaction energy and the barrier (electronic, in eV), and log10 of the rate constant per second at 200, 300 and 400 °C. All are for the bare face, and count from reactants that lie apart, so crowding changes them. A rate is the constant times each reactant's coverage, and a landing's is for one site at its dose's pressure. The bonds and the prefactor are rev-vdW-DF2's, and the prefactor goes with the electronic barrier at 300 °C. The lists of fastest steps rank only scissions, chosen transfers and desorption, and not additions or most other reverse steps, which may be faster.", "cycle": {"simulation": "rev-vdW-DF2's at 400 °C", "outcome": "self-limited growth, with solid C favoured", "its last cycle's balance for each Ru atom, to two figures, without traces but with side reactions, which an endless supply of gas can make huge": "Ru(acac)3(g) + 310000 (CH3)2NNH2(g) → Ru(s) + 8.4 CH3NCH2(g) + 1.6 C2H4(g) + 0.089 C2H2(g) + 610000 HCN(g) + 6 CO(g) + 920000 H2(g) + 0.49 N2(g) + 1.8 NH3(g)", "route": "One closed route along that cycle's net flows, for one unit of Ru. Others run beside it, so its net reaction needn't be the balance.", "net": {"reaction": "Ru(acac)3(g) + 9 (CH3)2NNH2(g) → Ru(s) + 9 CH3NCH2(g) + 9 HCN(g) + 6 CO(g) + 39/2 H2(g)", "electronic energy, and free energy at 200, 300 and 400 °C with each gas at 1 bar, in eV": {"rev-vdW-DF2": [25.77, -3.16, -7.98, -12.86], "r²SCAN+rVV10": [29.43, 0.5, -4.33, -9.2], "optB88-vdW": [24.29, -4.64, -9.47, -14.35], "RPBE": [19.8, -9.13, -13.95, -18.83]}, "agreement": "The functionals agree on the sign at 300 °C, where they differ by up to 9.62 eV, or 108% of its mean size.", "by_other_methods": {"about": "Enthalpy at 298 K, partly from measurement. The gases and the solid's free atoms are in each method, in Gaussians, with rev-vdW-DF2's vibrations. The atoms condense by their elements' measured enthalpies of sublimation (CRC Handbook, 2000), and a compound forms from its elements in rev-vdW-DF2. It has no spin–orbit coupling, whose lowering of a heavy atom would put deposition further downhill. No rate or simulation uses it. Against the tabulated enthalpies of 12 reductions of gaseous halides and oxides by H₂, the mean absolute error was 0.46 eV (20% of the mean size) in ωB97M-V, 0.55 (23%) in ωB97M(2) and 0.35 (15%) in CCSD(T). So ωB97M-V missed our pass mark (0.5 eV and 15%). On the 26 reactions by which the slabs' methods were checked, the mean absolute error was 0.72 eV (21% of the mean size) in ωB97M-V, 0.85 (25%) in ωB97M(2) and 0.32 (9.4%) in CCSD(T). On the 3 that burn ligands, the mean absolute error was 1.68 eV (2.7% of the mean size) in ωB97M-V, 1.68 (2.7%) in ωB97M(2) and 0.32 (2.1%) in CCSD(T) (on the 1 that gave a value). No scored case had Rh or Ir.", "enthalpy_at_25_°C_eV": {"ωB97M-V": 18.25, "ωB97M(2)": 17.48}}}, "doses": [{"dose": "Ru(acac)3", "sum": "Ru(acac)3(g) + 3 N* → Ru(s) + 3 HCN(g) + 6 CO(g) + 9 H2(g) + 6 C*", "steps": [{"step": "Ru(acac)3(g) → Ru(acac)3*", "rev-vdW-DF2": [-3.3, 0.0, 3.6, 3.6, 3.5], "r²SCAN+rVV10": [-3.88, 0.0, 3.6, 3.6, 3.5], "optB88-vdW": [-3.23, 0.0, 3.6, 3.6, 3.5], "RPBE": [1.01, 1.01, -16.8, -15.0, -13.7]}, {"step": "Ru(acac)3* → Ru(CH3C(O)CHC(CH2)O)(acac)2* + H*", "rev-vdW-DF2": [-1.77, 0.24, 11.6, 11.9, 12.0], "r²SCAN+rVV10": [-2.25, 0.13, 12.8, 12.8, 12.8], "optB88-vdW": [-1.5, 0.34, 10.5, 10.9, 11.3], "RPBE": [-0.39, 0.28, 11.2, 11.5, 11.7], "bonds_at_the_saddle": "C–H 1.42 Å", "log10_prefactor": 14.0}, {"step": "Ru(CH3C(O)CHC(CH2)O)(acac)2* → Ru(acac)2* + CH3C(O)CHC(CH2)O*", "rev-vdW-DF2": [-0.54, 0.59, 7.0, 8.1, 8.9], "r²SCAN+rVV10": [-0.44, 0.82, 4.5, 6.1, 7.2], "optB88-vdW": [-0.43, 0.57, 7.3, 8.3, 9.1], "RPBE": [-0.67, 0.37, 9.4, 10.1, 10.6], "bonds_at_the_saddle": "Ru–O 2.77 Å", "log10_prefactor": 13.3}, {"step": "Ru(acac)2* → Ru(CH3C(O)CHC(CH2)O)(acac)* + H*", "rev-vdW-DF2": [-0.67, 0.23, 11.9, 12.1, 12.3], "r²SCAN+rVV10": [-0.81, 0.16, 12.7, 12.8, 12.9], "optB88-vdW": [-0.61, 0.32, 11.0, 11.3, 11.6], "RPBE": [-0.55, 0.34, 10.7, 11.1, 11.4], "bonds_at_the_saddle": "C–H 1.40 Å", "log10_prefactor": 14.1}, {"step": "Ru(CH3C(O)CHC(CH2)O)(acac)* → Ru(acac)* + CH3C(O)CHC(CH2)O*", "note": "Its top is the highest of several saddles.", "rev-vdW-DF2": [0.34, 1.27, 0.2, 2.5, 4.1], "r²SCAN+rVV10": [0.42, 1.4, -1.2, 1.3, 3.1], "optB88-vdW": [0.26, 1.33, -0.4, 2.0, 3.7], "RPBE": [-0.86, 1.04, 2.6, 4.5, 5.8], "bonds_at_the_saddle": "Ru–O 2.94 Å", "log10_prefactor": 13.6}, {"step": "Ru(acac)* → Ru(CH3C(O)CHC(CH2)O)* + H*", "rev-vdW-DF2": [-0.72, 0.23, 10.7, 10.9, 11.0], "r²SCAN+rVV10": [-0.91, 0.08, 12.4, 12.2, 12.1], "optB88-vdW": [-0.56, 0.43, 8.6, 9.2, 9.5], "RPBE": [0.11, 1.06, 1.9, 3.6, 4.8], "bonds_at_the_saddle": "C–H 1.39 Å", "log10_prefactor": 12.9}, {"step": "Ru(CH3C(O)CHC(CH2)O)* → Ru* + CH3C(O)CHC(CH2)O*", "rev-vdW-DF2": [-0.05, 0.51, 7.1, 8.0, 8.7], "r²SCAN+rVV10": [-0.1, 0.51, 7.1, 8.0, 8.7], "optB88-vdW": [0.04, 0.51, 7.1, 8.0, 8.7], "RPBE": [0.18, 0.55, 6.7, 7.7, 8.4], "bonds_at_the_saddle": "Ru–O 2.33 Å", "log10_prefactor": 12.5}, {"step": "CH3C(O)CHC(CH2)O* → CH2C(O)CHC(CH2)O* + H*", "times": "3", "rev-vdW-DF2": [-0.6, 0.17, 11.9, 12.1, 12.2], "r²SCAN+rVV10": [-0.65, 0.18, 11.8, 12.0, 12.1], "optB88-vdW": [-0.53, 0.25, 11.0, 11.3, 11.5], "RPBE": [-0.47, 0.27, 10.9, 11.2, 11.4], "bonds_at_the_saddle": "C–H 1.44 Å", "log10_prefactor": 13.5}, {"step": "CH2C(O)CHC(CH2)O* → CH2C(O)CHC(CH)O* + H*", "times": "3", "rev-vdW-DF2": [0.43, 0.96, 4.6, 6.2, 7.2], "r²SCAN+rVV10": [0.42, 0.98, 4.4, 6.0, 7.1], "optB88-vdW": [0.56, 1.09, 3.3, 5.0, 6.3], "RPBE": [0.59, 1.13, 2.9, 4.7, 6.0], "bonds_at_the_saddle": "C–H 1.65 Å", "log10_prefactor": 14.6}, {"step": "CH2C(O)CHC(CH)O* → CH2C(O)CHC(C)O* + H*", "times": "3", "rev-vdW-DF2": [-0.2, 0.45, 9.4, 10.1, 10.6], "r²SCAN+rVV10": [-0.29, 0.41, 9.9, 10.5, 10.9], "optB88-vdW": [-0.16, 0.5, 8.9, 9.7, 10.2], "RPBE": [-0.2, 0.45, 9.4, 10.1, 10.5], "bonds_at_the_saddle": "C–H 1.62 Å", "log10_prefactor": 14.0}, {"step": "CH2C(O)CHC(C)O* → CH2C(CH)O* + CCO*", "times": "3", "rev-vdW-DF2": [0.13, 0.92, 5.1, 6.7, 7.9], "r²SCAN+rVV10": [0.21, 1.06, 3.6, 5.5, 6.9], "optB88-vdW": [0.12, 0.91, 5.2, 6.8, 8.0], "RPBE": [-0.25, 0.66, 7.9, 9.1, 9.9], "bonds_at_the_saddle": "C–C 1.93 Å", "log10_prefactor": 14.9}, {"step": "CH2C(CH)O* → CH2C(C)O* + H*", "times": "3", "rev-vdW-DF2": [-0.27, 0.37, 10.2, 10.7, 11.1], "r²SCAN+rVV10": [-0.33, 0.36, 10.3, 10.8, 11.2], "optB88-vdW": [-0.23, 0.41, 9.7, 10.3, 10.8], "RPBE": [-0.22, 0.41, 9.7, 10.3, 10.8], "bonds_at_the_saddle": "C–H 1.61 Å", "log10_prefactor": 14.0}, {"step": "CH2C(C)O* → CCO* + CH2*", "times": "3", "rev-vdW-DF2": [-0.27, 0.54, 8.8, 9.7, 10.3], "r²SCAN+rVV10": [-0.24, 0.63, 7.9, 9.0, 9.7], "optB88-vdW": [-0.24, 0.61, 8.1, 9.1, 9.8], "RPBE": [-0.49, 0.41, 10.3, 10.9, 11.3], "bonds_at_the_saddle": "C–C 1.91 Å", "log10_prefactor": 14.5}, {"step": "CCO* → CO* + C*", "times": "6", "rev-vdW-DF2": [-0.63, 0.38, 9.0, 9.6, 10.0], "r²SCAN+rVV10": [-0.81, 0.31, 9.7, 10.2, 10.6], "optB88-vdW": [-0.62, 0.43, 8.4, 9.2, 9.7], "RPBE": [-0.59, 0.44, 8.4, 9.1, 9.6], "bonds_at_the_saddle": "C–C 1.76 Å", "log10_prefactor": 13.0}, {"step": "CO* → CO(g)", "times": "6", "rev-vdW-DF2": [2.03, 2.03, -5.3, -1.7, 0.8], "r²SCAN+rVV10": [2.22, 2.22, -7.3, -3.4, -0.6], "optB88-vdW": [1.99, 1.99, -4.8, -1.3, 1.1], "RPBE": [1.65, 1.65, -1.2, 1.7, 3.7], "log10_prefactor": 16.2}, {"step": "CH2* → CH* + H*", "times": "3", "rev-vdW-DF2": [-0.59, 0.07, 12.9, 12.9, 13.0], "r²SCAN+rVV10": [-0.65, 0.06, 13.0, 13.0, 13.0], "optB88-vdW": [-0.57, 0.08, 12.7, 12.8, 12.8], "RPBE": [-0.55, 0.07, 12.8, 12.9, 12.9], "bonds_at_the_saddle": "C–H 1.50 Å", "log10_prefactor": 13.5}, {"step": "CH* + N* → HCN*", "times": "3", "rev-vdW-DF2": [1.1, 1.74, -5.2, -1.9, 0.4], "r²SCAN+rVV10": [1.22, 1.9, -6.9, -3.3, -0.8], "optB88-vdW": [1.12, 1.76, -5.4, -2.1, 0.2], "RPBE": [1.07, 1.7, -4.8, -1.6, 0.6], "bonds_at_the_saddle": "C–N 1.88 Å", "log10_prefactor": 13.4}, {"step": "HCN* → HCN(g)", "times": "3", "rev-vdW-DF2": [2.05, 2.05, -4.6, -0.9, 1.7], "r²SCAN+rVV10": [2.3, 2.3, -7.3, -3.1, -0.2], "optB88-vdW": [1.86, 1.86, -2.7, 0.7, 3.1], "RPBE": [1.21, 1.21, 4.3, 6.4, 8.0], "log10_prefactor": 17.1}, {"step": "2 H* → H2*, with no saddle by assumption", "times": "9", "note": "Many starts of H2* fell apart as they relaxed on the learned potential PET-MAD, so the simulation lets it split and rejoin with no saddle, beside any path that has one. DFT didn't test that.", "reaction_energy_eV": {"rev-vdW-DF2": 0.71, "r²SCAN+rVV10": 0.77, "optB88-vdW": 0.67, "RPBE": 0.66}}, {"step": "H2* → H2(g)", "times": "9", "rev-vdW-DF2": [0.52, 0.52, 9.1, 9.9, 10.5], "r²SCAN+rVV10": [0.69, 0.69, 7.3, 8.5, 9.3], "optB88-vdW": [0.44, 0.44, 9.9, 10.6, 11.1], "RPBE": [0.28, 0.28, 11.6, 12.0, 12.3], "log10_prefactor": 14.5}, {"step": "Ru* → Ru(s)", "reaction_energy_eV": {"rev-vdW-DF2": -1.34, "r²SCAN+rVV10": -1.37, "optB88-vdW": -1.26, "RPBE": -1.24}}]}, {"dose": "(CH3)2NNH2", "sum": "9 (CH3)2NNH2(g) + 6 C* → 9 CH3NCH2(g) + 6 HCN(g) + 21/2 H2(g) + 3 N*", "steps": [{"step": "(CH3)2NNH2(g) → (CH3)2NNH2*", "times": "9", "rev-vdW-DF2": [-1.81, 0.0, 5.0, 5.0, 4.9], "r²SCAN+rVV10": [-2.06, 0.0, 5.0, 5.0, 4.9], "optB88-vdW": [-1.81, 0.0, 5.0, 5.0, 4.9], "RPBE": [-0.49, 0.0, 4.5, 3.9, 3.4]}, {"step": "(CH3)2NNH2* → N(CH3)2* + NH2*", "times": "9", "rev-vdW-DF2": [-1.45, 0.34, 10.3, 10.8, 11.2], "r²SCAN+rVV10": [-1.55, 0.44, 9.3, 10.0, 10.4], "optB88-vdW": [-1.44, 0.3, 10.7, 11.2, 11.5], "RPBE": [-1.33, 0.34, 10.3, 10.8, 11.2], "bonds_at_the_saddle": "N–N 1.93 Å", "log10_prefactor": 13.8}, {"step": "N(CH3)2* → CH3NCH2* + H*", "times": "9", "rev-vdW-DF2": [-0.37, 0.41, 9.7, 10.3, 10.7], "r²SCAN+rVV10": [-0.37, 0.44, 9.4, 10.0, 10.5], "optB88-vdW": [-0.3, 0.49, 8.9, 9.6, 10.1], "RPBE": [-0.29, 0.46, 9.1, 9.8, 10.3], "bonds_at_the_saddle": "C–H 1.50 Å", "log10_prefactor": 13.9}, {"step": "CH3NCH2* → CH3NCH2(g)", "times": "9", "rev-vdW-DF2": [1.98, 1.98, -2.6, 0.9, 3.4], "r²SCAN+rVV10": [2.19, 2.19, -4.9, -0.9, 1.8], "optB88-vdW": [1.92, 1.92, -2.0, 1.4, 3.8], "RPBE": [0.87, 0.87, 9.2, 10.7, 11.7], "log10_prefactor": 18.3}, {"step": "NH2* → NH* + H*", "times": "9", "rev-vdW-DF2": [-0.68, 0.69, 7.2, 8.2, 9.0], "r²SCAN+rVV10": [-0.77, 0.69, 7.2, 8.2, 9.0], "optB88-vdW": [-0.62, 0.75, 6.6, 7.7, 8.5], "RPBE": [-0.55, 0.79, 6.1, 7.3, 8.2], "bonds_at_the_saddle": "N–H 1.36 Å", "log10_prefactor": 14.3}, {"step": "NH* + C* → CNH*", "times": "6", "rev-vdW-DF2": [0.97, 1.92, -6.9, -3.4, -0.9], "r²SCAN+rVV10": [1.12, 2.08, -8.7, -4.8, -2.1], "optB88-vdW": [0.94, 1.95, -7.2, -3.6, -1.1], "RPBE": [0.79, 1.89, -6.6, -3.1, -0.6], "bonds_at_the_saddle": "C–N 1.86 Å", "log10_prefactor": 13.5}, {"step": "CNH* → CN* + H*", "times": "6", "rev-vdW-DF2": [-0.2, 0.88, 5.8, 7.2, 8.2], "r²SCAN+rVV10": [-0.31, 0.87, 6.0, 7.3, 8.3], "optB88-vdW": [-0.18, 0.92, 5.4, 6.8, 7.9], "RPBE": [-0.16, 0.91, 5.5, 6.9, 7.9], "bonds_at_the_saddle": "N–H 1.40 Å", "log10_prefactor": 14.9}, {"step": "NH* → H* + N*", "times": "3", "rev-vdW-DF2": [-0.18, 1.07, 3.3, 5.1, 6.3], "r²SCAN+rVV10": [-0.25, 1.1, 3.0, 4.8, 6.1], "optB88-vdW": [-0.13, 1.12, 2.9, 4.7, 6.0], "RPBE": [-0.15, 1.09, 3.2, 5.0, 6.2], "bonds_at_the_saddle": "N–H 1.44 Å", "log10_prefactor": 14.5}, {"step": "CN* + H* → HCN*", "times": "6", "rev-vdW-DF2": [0.1, 0.85, 4.3, 5.9, 7.0], "r²SCAN+rVV10": [0.2, 0.9, 3.7, 5.4, 6.6], "optB88-vdW": [0.11, 0.86, 4.2, 5.8, 6.9], "RPBE": [0.16, 0.84, 4.4, 6.0, 7.1], "bonds_at_the_saddle": "C–H 1.47 Å", "log10_prefactor": 13.4}, {"step": "HCN* → HCN(g)", "times": "6", "values": "as above"}, {"step": "2 H* → H2*", "times": "21/2", "rev-vdW-DF2": [0.71, 0.75, 5.9, 7.5, 8.5], "r²SCAN+rVV10": [0.77, 0.79, 5.4, 7.0, 8.2], "optB88-vdW": [0.67, 0.72, 6.4, 7.9, 8.9], "RPBE": [0.66, 0.7, 6.5, 7.9, 9.0], "bonds_at_the_saddle": "H–H 1.18 Å", "log10_prefactor": 14.1}, {"step": "H2* → H2(g)", "times": "21/2", "values": "as above"}]}]}, "competing_reactions": {"fastest_steps_of_each_reactant_and_ligand": {"Ru(acac)3*": [{"step": "Ru(acac)3* → Ru(CH3C(O)CHC(CH2)O)(acac)2* + H*", "values": "as above"}, {"step": "Ru(acac)3* → Ru(acac)2* + acac*", "note": "Its top is the highest of several saddles.", "rev-vdW-DF2": [-1.77, 0.41, 8.1, 8.9, 9.5], "r²SCAN+rVV10": [-1.97, 0.45, 7.7, 8.6, 9.2], "optB88-vdW": [-1.48, 0.37, 8.5, 9.3, 9.8], "RPBE": [-0.64, 0.32, 9.1, 9.8, 10.2], "bonds_at_the_saddle": "Ru–O 2.08 Å", "log10_prefactor": 12.5}, {"step": "Ru(acac)3* + H* → Ru(acac)2* + Hacac*", "note": "Its top isn't a converged saddle, but is held where a learned potential's was.", "rev-vdW-DF2": [-1.18, 1.11, 1.6, 3.7, 5.1], "r²SCAN+rVV10": [-1.3, 1.11, 1.7, 3.7, 5.2], "optB88-vdW": [-0.93, 1.08, 1.9, 3.9, 5.3], "RPBE": [-0.16, 0.96, 3.2, 5.0, 6.3], "log10_prefactor": 13.4}, {"step": "Ru(acac)3* → Ru(acac)3(g)", "rev-vdW-DF2": [3.3, 3.3, -12.5, -6.3, -1.9], "r²SCAN+rVV10": [3.88, 3.88, -18.7, -11.4, -6.3], "optB88-vdW": [3.23, 3.23, -11.8, -5.7, -1.4], "RPBE": [-1.01, 0.0, 13.0, 13.1, 13.1], "log10_prefactor": 22.7}], "(CH3)2NNH2*": [{"step": "(CH3)2NNH2* → N(CH3)2* + NH2*", "values": "as above"}, {"step": "(CH3)2NNH2* → CH3N(CH2)NH2* + H*", "rev-vdW-DF2": [-0.5, 0.55, 8.1, 8.9, 9.5], "r²SCAN+rVV10": [-0.57, 0.54, 8.2, 9.0, 9.5], "optB88-vdW": [-0.39, 0.66, 7.0, 7.9, 8.6], "RPBE": [-0.31, 0.7, 6.5, 7.6, 8.3], "bonds_at_the_saddle": "C–H 1.45 Å", "log10_prefactor": 13.7}, {"step": "(CH3)2NNH2* → (CH3)2NNH2(g)", "rev-vdW-DF2": [1.81, 1.81, -0.5, 2.6, 4.8], "r²SCAN+rVV10": [2.06, 2.06, -3.3, 0.4, 2.9], "optB88-vdW": [1.81, 1.81, -0.5, 2.6, 4.8], "RPBE": [0.49, 0.49, 13.0, 13.1, 13.1], "log10_prefactor": 18.5}], "acac*": [{"step": "acac* → CH3C(O)CHC(CH2)O* + H*", "rev-vdW-DF2": [-0.54, 0.24, 12.0, 12.2, 12.4], "r²SCAN+rVV10": [-0.72, 0.12, 13.0, 13.1, 13.1], "optB88-vdW": [-0.45, 0.34, 11.0, 11.4, 11.7], "RPBE": [-0.41, 0.34, 11.0, 11.4, 11.7], "bonds_at_the_saddle": "C–H 1.43 Å", "log10_prefactor": 14.4}]}, "the_precursor_alone": {"about": "One dose and purge of the precursor on the clean face at 400 °C, in rev-vdW-DF2's simulation.", "gases_given_off_less_taken_up_per_nm2": {"H2(g)": 8.9, "CO(g)": 5.1, "Ru(acac)3(g)": -0.85}, "left_on_each_nm2": {"C2*": 2.9, "C*": 1.8}, "one_of_its_routes": "Ru(acac)3(g) → Ru(s) + 6 CO(g) + 21/2 H2(g) + 3 C2* + 3 C*", "steps": [{"step": "Ru(acac)3(g) → Ru(acac)3*", "values": "as above"}, {"step": "Ru(acac)3* → Ru(CH3C(O)CHC(CH2)O)(acac)2* + H*", "values": "as above"}, {"step": "Ru(CH3C(O)CHC(CH2)O)(acac)2* → Ru(acac)2* + CH3C(O)CHC(CH2)O*", "values": "as above"}, {"step": "Ru(acac)2* → Ru(CH3C(O)CHC(CH2)O)(acac)* + H*", "values": "as above"}, {"step": "Ru(CH3C(O)CHC(CH2)O)(acac)* → Ru(acac)* + CH3C(O)CHC(CH2)O*", "values": "as above"}, {"step": "Ru(acac)* → Ru(CH3C(O)CHC(CH2)O)* + H*", "values": "as above"}, {"step": "Ru(CH3C(O)CHC(CH2)O)* → Ru* + CH3C(O)CHC(CH2)O*", "values": "as above"}, {"step": "CH3C(O)CHC(CH2)O* → CH2C(O)CHC(CH2)O* + H*", "times": "3", "values": "as above"}, {"step": "CH2C(O)CHC(CH2)O* → CH2C(O)CHC(CH)O* + H*", "times": "3", "values": "as above"}, {"step": "CH2C(O)CHC(CH)O* → CH2C(O)CHC(C)O* + H*", "times": "3", "values": "as above"}, {"step": "CH2C(O)CHC(C)O* → CH2C(CH)O* + CCO*", "times": "3", "values": "as above"}, {"step": "CH2C(CH)O* → CH2C(C)O* + H*", "times": "3", "values": "as above"}, {"step": "CH2C(C)O* → CCO* + CH2*", "times": "3", "values": "as above"}, {"step": "CCO* → CO* + C*", "times": "6", "values": "as above"}, {"step": "CO* → CO(g)", "times": "6", "values": "as above"}, {"step": "CH2* → CH* + H*", "times": "3", "values": "as above"}, {"step": "CH* + C* → CHC*", "times": "3", "rev-vdW-DF2": [0.3, 1.35, -1.4, 1.1, 2.9], "r²SCAN+rVV10": [0.41, 1.48, -2.8, 0.0, 1.9], "optB88-vdW": [0.32, 1.36, -1.5, 1.1, 2.8], "RPBE": [0.26, 1.31, -0.9, 1.5, 3.2], "bonds_at_the_saddle": "C–C 2.12 Å", "log10_prefactor": 13.0}, {"step": "CHC* → C2* + H*", "times": "3", "rev-vdW-DF2": [0.48, 1.31, 0.7, 2.9, 4.5], "r²SCAN+rVV10": [0.42, 1.31, 0.7, 2.9, 4.5], "optB88-vdW": [0.52, 1.35, 0.3, 2.6, 4.2], "RPBE": [0.55, 1.37, 0.0, 2.4, 4.0], "bonds_at_the_saddle": "C–H 1.60 Å", "log10_prefactor": 14.4}, {"step": "2 H* → H2*, with no saddle by assumption", "times": "21/2", "values": "as above"}, {"step": "H2* → H2(g)", "times": "21/2", "values": "as above"}, {"step": "Ru* → Ru(s)", "values": "as above"}]}, "by_thermodynamics": {"about": "Each reactant's most favourable overall reaction by itself or with the film, whatever its rate, among the calculated solids and this network's gases, by rev-vdW-DF2's free energy at 300 °C.", "Ru(acac)3": {"reaction": "Ru(acac)3(g) → Ru(s) + 27/4 C(s) + 3 CO2(g) + 21/4 CH4(g)", "electronic energy, and free energy at 200, 300 and 400 °C with each gas at 1 bar, in eV": {"rev-vdW-DF2": [-4.47, -9.47, -10.4, -11.32], "r²SCAN+rVV10": [-4.12, -9.11, -10.05, -10.97], "optB88-vdW": [-4.3, -9.3, -10.24, -11.15], "RPBE": [-5.27, -10.27, -11.2, -12.12]}, "agreement": "The functionals agree on the sign at 300 °C, where they differ by up to 1.15 eV, or 11% of its mean size."}, "(CH3)2NNH2": {"reaction": "(CH3)2NNH2(g) → N2(g) + 2 CH4(g)", "electronic energy, and free energy at 200, 300 and 400 °C with each gas at 1 bar, in eV": {"rev-vdW-DF2": [-1.71, -3.26, -3.54, -3.81], "r²SCAN+rVV10": [-1.76, -3.32, -3.59, -3.87], "optB88-vdW": [-1.83, -3.38, -3.66, -3.94], "RPBE": [-2.3, -3.86, -4.13, -4.41]}, "agreement": "The functionals agree on the sign at 300 °C, where they differ by up to 0.59 eV, or 16% of its mean size."}}, "decomposition_in_the_gas": {"method": "Single points in Gaussian bases in our DFT code, on PBE0-D3(BJ) structures, for the single steps that a search with the learned potential OrbMol-v2 found likeliest. Saddles have transition-state theory's rates, and bonds that break without one a ceiling, from rejoining at every collision. The rates are for 10 Pa of the vapour in 100 Pa of N2, and are forward ones alone, so less is lost where the products rejoin. Surfaces, chains and routes of several steps aren't counted, and can be far faster. Against 5 measured rates of silanes' and aluminium alkyls' eliminations at high pressure, the rates were off by a mean factor of 18.1 in ωB97M-V, 19.8 in PBE0-D3(BJ) and 86.0 in r²SCAN-D4. As free-energy barriers, in ωB97M-V, 8 differences between them of over 0.2 eV (0.68 on average) were 29% off, and 100% had the right sign. So ωB97M-V missed our pass mark (tenfold, with differences under 50% off and 85% right in sign). No transition metal's rate was checked, nor the slowing at low pressure. These rates aren't in the simulation.", "Ru(acac)3": {"fastest_at_400_°C": "Ru(acac)3 → Ru(CH3C(O)CHCO)(acac)2 + CH3", "log10 of a ceiling on the calculated channels' forward rate per second at 200, 300 and 400 °C": {"ωB97M-V": [-11.2, -6.0, -2.2], "PBE0-D3(BJ)": [-10.8, -5.5, -1.7], "r²SCAN-D4": [-7.6, -3.1, 0.1], "ωB97M(2)": [-9.3, -4.5, -1.1]}}, "(CH3)2NNH2": {"fastest_at_400_°C": "(CH3)2NNH2 → N(CH3)2 + NH2", "log10 of a ceiling on the calculated channels' forward rate per second at 200, 300 and 400 °C": {"ωB97M-V": [-9.6, -4.9, -1.7], "PBE0-D3(BJ)": [-8.5, -4.0, -1.1], "r²SCAN-D4": [-6.3, -2.5, 0.1], "ωB97M(2)": [-10.2, -5.3, -2.0], "CCSD(T)": [-9.4, -4.7, -1.6]}}}}, "simulated_growth": {"about": "Simulated every 25 °C. Growth is the metal's atoms a nm² in the last cycle, and counts from 0.15. It's unlimited, as in chemical vapour deposition, if it's over 30 or if a dose of the precursor by itself still deposits over a quarter as much after 200 to 1,900 s of it, on the shared steps, which lack any traps or routes that this cycle's add. That deposit may then still be changing, by tenfold or more. What one reactant deposits otherwise is named at about that share, and etching is a net loss of the metal. Such rates assume an endless supply of gas. Self-limited growth needn't be saturated, since the cycle may clear the residues that stop a reactant by itself. A window is where growth is self-limited, the metal's share of the deposit is within 9 at.% of the film's, the precursor doesn't go on depositing with its residues, and no foreign solid is named. One is named only if it's favoured at the end of every dose (in unlimited growth, of the precursor's), among the elements and the incomplete set of compounds, nearly all binary, that were calculated. The face also has to hold over one atom a nm² of each of its foreign elements, even if only in whole ligands, so a solid may be favoured within a window too. Of several, the one that gains most for each of its atoms is named, though another may be more stable. Wherever growth passed those tests as self-limited, up to five cycles were also run with the precursor's dose 100 times as long, and likewise with that of any co-reactant with Al or Zn. The precursor's part of a deposit is its metal, and that co-reactant's is all the rest. Unless that part was then under 4.5 atoms a nm², or under 7.5 times the usual growth, whole runs followed with the dose 10 and 100 times as long, and one that swings gives its mean. A rise from one length to the next is steep if each usual dose's length adds over 0.15 atoms a nm², and over a quarter of the usual growth. Growth doesn't count as self-limited where that part passes 45 atoms a nm² (80 for the precursor on a metal, with a co-reactant of Si or B, or with one of Al or Zn where the precursor alone deposits under 0.15) with or after a steep rise, even if it then levels off. Where the hundredfold dose gave under 45, but over 13.5 and over 22.5 times the usual growth, a dose 1,000 times as long was run too, which counts only if its own rise is steep. All those runs start from the clean face, which a longer dose can poison sooner, so a rise can be missed. The amounts are given up to 400 °C, and not for the further runs. All four functionals put every checked deposition from a halide, a carbonyl or RuO4 too far uphill, by about half of its enthalpy's mean size, so a lack of growth, or etching, may be false even where they agree.", "doubt": "The precursor's carbon has no sink in the model's main runs, so any that stays shuts the face, and limits the growth by assumption. A lack of deposition by the precursor alone, or a window's upper end, is therefore no sign that it's stable. In the other limit, if its carbon can also become graphite with no barrier, which may be too easy, the precursor alone first goes on depositing at 175 °C in rev-vdW-DF2. Only bare C atoms and chains become graphite, so any other fragments can jam the face, and delay that by over 100 K.", "rev-vdW-DF2": {"outcomes": {"50 to 375 °C": "no growth of Ru, with solid C favoured", "400 to 650 °C": "self-limited growth, with solid C favoured"}, "°C": [100, 150, 200, 250, 300, 350, 400], "Ru in a cycle": [0, 0, 0, 0, 0.023, 0.065, 0.27], "Ru from the precursor alone, with no sink for its carbon": [0, 0, 0, 0, 0, 0, 0], "Ru from the precursor alone, if its residues can form solids, and its carbon graphite, with no barrier": [0, 0.025, 0.96, 15, 150, 1100, 6000], "C left in broken ligands by its first dose": [9.2, 10, 16, 13, 11, 9.0, 7.7], "at_375_°C_where_the_cycles_give_no_growth": {"left_on_each_nm2": {"N*": 3.9, "C*": 2.3, "C2*": 2.1, "CHC*": 0.079}, "most_limiting_step": "CH3NCH2* → CH3NCH2(g), in the dose and purge of (CH3)2NNH2. Its barrier on the bare face is 1.98 eV. Made ten times faster both ways, it raises the growth a few cycles later from 0.13 to 0.63, the most of 50 tried that pile up no residue. Over the last 20 of 200 more cycles the mean growth is 0.63 with that haste, and 0.13 without."}}, "r²SCAN+rVV10": {"outcomes": {"50 to 400 °C": "no growth of Ru, with solid C favoured", "425 to 650 °C": "self-limited growth, with solid C favoured"}, "°C": [100, 150, 200, 250, 300, 350, 400], "Ru in a cycle": [0, 0, 0, 0, 0, 0.026, 0.12], "Ru from the precursor alone, with no sink for its carbon": [0, 0.0057, 0, 0, 0, 0, 0], "Ru from the precursor alone, if its residues can form solids, and its carbon graphite, with no barrier": [0, 0.0072, 0.12, 2.3, 28, 240, 1400], "C left in broken ligands by its first dose": [9.2, 9.1, 10, 15, 12, 12, 11], "at_400_°C_where_the_cycles_give_no_growth": {"left_on_each_nm2": {"N*": 3.9, "C2*": 3.7, "C*": 1.8, "CHC*": 0.29}, "most_limiting_step": "CH2CH* + H* → C2H4*, in the dose and purge of (CH3)2NNH2. Its barrier on the bare face is 0.62 eV. Made ten times faster both ways, it raises the growth a few cycles later from 0.12 to 0.97, the most of 36 tried that pile up no residue. Over the last 20 of 200 more cycles the mean growth is 0.97 with that haste, and 0.12 without."}}, "optB88-vdW": {"outcomes": {"50 to 325 °C": "no growth of Ru, with solid C favoured", "350 to 650 °C": "self-limited growth, with solid C favoured"}, "°C": [100, 150, 200, 250, 300, 350, 400], "Ru in a cycle": [0, 0, 0, 0.041, 0.051, 0.21, 0.38], "Ru from the precursor alone, with no sink for its carbon": [0, 0.013, 0, 0, 0, 0, 0], "Ru from the precursor alone, if its residues can form solids, and its carbon graphite, with no barrier": [0, 0.043, 1.3, 14, 160, 1000, 5100], "C left in broken ligands by its first dose": [9.1, 9.3, 13, 11, 9.2, 8.0, 7.0], "at_325_°C_where_the_cycles_give_no_growth": {"left_on_each_nm2": {"N*": 3.9, "C2*": 2.1, "C*": 1.8, "CHC*": 0.41}, "most_limiting_step": "CH3NCH2* → CH3NCH2(g), in the dose and purge of (CH3)2NNH2. Its barrier on the bare face is 1.92 eV. Made ten times faster both ways, it raises the growth a few cycles later from 0.055 to 0.51, the most of 52 tried that pile up no residue. Over the last 20 of 200 more cycles the mean growth is 0.51 with that haste, and 0.055 without."}}, "RPBE": {"outcomes": {"50 to 275 °C": "no growth of Ru, with solid C favoured", "300 to 650 °C": "no growth of Ru"}, "°C": [100, 150, 200, 250, 300, 350, 400], "Ru in a cycle": [0, 0, 0, 0, 0, 0, 0], "Ru from the precursor alone, with no sink for its carbon": [0, 0, 0, 0, 0, 0, 0], "Ru from the precursor alone, if its residues can form solids, and its carbon graphite, with no barrier": [0, 0, 0, 0, 0, 0, 0], "C left in broken ligands by its first dose": [0, 0, 0, 0, 0, 0, 0], "at_400_°C_where_the_cycles_give_no_growth": {"left_on_each_nm2": {"N*": 5.8, "CN*": 0.52}}}, "rev-vdW-DF2, if every adsorbate crowds every other": {"50 to 275 °C": "no growth of Ru, with solid C favoured", "300 to 350 °C": "self-limited growth, with solid C favoured", "375 to 475 °C": "no growth of Ru", "500 to 650 °C": "self-limited growth"}}, "one_simulated_cycle": {"about": "Cycle 6 of rev-vdW-DF2's simulation at 400 °C, on each nm². Only the largest amounts are given.", "doses": [{"dose": "Ru(acac)3", "gases_given_off_less_taken_up": {"H2(g)": 2.5, "CO(g)": 1.6, "HCN(g)": 0.59, "Ru(acac)3(g)": -0.27}, "left_after_its_purge": {"N*": 3.8, "C2*": 2.8, "C*": 1.8}}, {"dose": "(CH3)2NNH2", "gases_given_off_less_taken_up": {"H2(g)": 250000, "HCN(g)": 170000, "(CH3)2NNH2(g)": -83000, "CH3NCH2(g)": 2.3, "NH3(g)": 0.49, "C2H4(g)": 0.43, "N2(g)": 0.13}, "left_after_its_purge": {"N*": 4.2, "C*": 3.2, "C2*": 1.1, "CN*": 0.2}}]}, "simulated_window_up_to_400_°C": {"rev-vdW-DF2": "none", "r²SCAN+rVV10": "none", "optB88-vdW": "none", "RPBE": "none", "agreement": "No functional has one.", "rev-vdW-DF2, if every adsorbate crowds every other": "none", "self-limited growth, without the window's other conditions": {"rev-vdW-DF2": "400 °C", "r²SCAN+rVV10": "none", "optB88-vdW": "350 to 400 °C", "RPBE": "none"}}}